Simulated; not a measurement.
{"series": "on several surfaces: Hf(NMe₂)₄ binds at X–H and loses NMe₂ as HNMe₂", "what_changes": "the surface", "about": "These values are gathered from the members' own records, and the series may have further members that aren't given here. A pair of members is compared in the methods that have both. The methods disagree on it if two put it in opposite orders, each by more than any stated margin, and it's otherwise too close to tell if one is within that margin. Signs are counted likewise. A percentage is null where the mean size is within the margin. Agreement between methods doesn't show that they're right.", "quantities": [{"quantity": "the barrier from the lowest earlier minimum on the surface to the saddle, in eV"}, {"quantity": "the largest rise on the whole way from the reactants to the products, any desorption included, in eV", "methods_and_checks": ["Plane-wave PAW DFT on slabs in VASP 6.6.1, with no zero-point terms. A learned potential proposed the structures, r²SCAN+rVV10 converged them, and any other method is a single point on those. This sort of step missed our check against measurements. Against 4 measured apparent activation energies, of silanes with silica's OH and of water with Al–CH₃, with zero-point terms added, r²SCAN+rVV10 was off by 0.27 eV on average (31% of their mean size), and too low in 2. On the same structures the error was 0.26 eV (30%) in HSE06-D3(BJ), 0.28 eV (33%) in rev-vdW-DF2, 0.48 eV (56%) in RPBE. Of 5 differences over 0.3 eV between those cases, r²SCAN+rVV10 had the right sign in 3, and was off by 0.45 eV (55%) on average. One reference was measured in supercritical CO₂, and one is our slope through two measured rates. No barrier of a metal precursor, or on a nitride, was checked. As a rough test of energies, one molecule's ligand exchanges in r²SCAN+rVV10 released this share of a whole cycle's measured heat, which includes the film's condensation: 72% for Al₂O₃. These checks, and any counts of repeated searches, are from calculations in our DFT code, another code. On our DFT code's structures for 81 cases, VASP's barriers and energies differed from that code's by a mean 0.016 eV in r²SCAN+rVV10 (1.4% of their mean size), by 0.009 eV or less in HSE06-D3(BJ) and RPBE (under 1%), and by 0.031 eV in rev-vdW-DF2 (3%). In the 38 quickest of 64 cases that were repeated whole, r²SCAN+rVV10's values differed by a median 0.013 eV (1%). But three of those searches ended with another path or site, and had values up to fourfold, or 1.5 eV, apart. RPBE has no dispersion term, so can put a state that dispersion binds, as it does a large adsorbed molecule, far too high. The methods' agreement is therefore also counted without it."], "members": [{"member": "amorphous Ta₂O₅ with 4.7 OH per nm²", "note": "Its own record lists a doubt. Its largest rise ends at a product far above its lowest. It lies at whichever site of one amorphous patch its own search chose, so a difference from another member can be that of their sites.", "r²SCAN+rVV10": 0.42, "HSE06-D3(BJ)": 0.32, "rev-vdW-DF2": 0.37, "RPBE": 1.65}, {"member": "hydroxylated monoclinic HfO₂(-111), with 2.3 terminal OH, 2.3 bridging OH and 2.3 H₂O per nm²", "note": "Its own record lists a doubt. Its largest rise ends at a product far above its lowest.", "r²SCAN+rVV10": 0.58, "HSE06-D3(BJ)": 0.44, "rev-vdW-DF2": 0.44, "RPBE": 2.58}, {"member": "hydroxylated monoclinic ZrO₂(-111), with 2.3 terminal OH, 2.3 bridging OH and 2.3 H₂O per nm²", "note": "Its own record lists a doubt. Its largest rise ends at a product far above its lowest.", "r²SCAN+rVV10": 1.12, "HSE06-D3(BJ)": 0.99, "rev-vdW-DF2": 1.0, "RPBE": 0.97}], "agreement": {"margin": 0.03, "all methods but RPBE": {"on_each_member's_sign": {"agree": 3, "disagree": 0}, "on_each_pair's_order": {"agree": 3, "disagree": 0}}, "all methods": {"on_each_member's_sign": {"agree": 3, "disagree": 0}, "on_each_pair's_order": {"agree": 1, "disagree": 2}}, "HSE06-D3(BJ) against r²SCAN+rVV10": {"on_each_member's_sign": {"agree": 3, "disagree": 0}, "on_each_pair's_order": {"agree": 3, "disagree": 0}, "mean_difference": -0.123, "mean_absolute_difference_as_percent_of_the_mean_size": 17.5, "mean_absolute_difference_in_changes_between_members_as_percent_of_their_mean_size": 5.7}, "rev-vdW-DF2 against r²SCAN+rVV10": {"on_each_member's_sign": {"agree": 3, "disagree": 0}, "on_each_pair's_order": {"agree": 3, "disagree": 0}, "mean_difference": -0.103, "mean_absolute_difference_as_percent_of_the_mean_size": 14.6, "mean_absolute_difference_in_changes_between_members_as_percent_of_their_mean_size": 12.9}, "RPBE against r²SCAN+rVV10": {"on_each_member's_sign": {"agree": 3, "disagree": 0}, "on_each_pair's_order": {"agree": 1, "disagree": 2}, "mean_difference": 1.03, "mean_absolute_difference_as_percent_of_the_mean_size": 159.4, "mean_absolute_difference_in_changes_between_members_as_percent_of_their_mean_size": 307.1}}}, {"quantity": "the saddle's energy from the gas, in eV", "methods_and_checks": ["Plane-wave PAW DFT on slabs in VASP 6.6.1, with no zero-point terms. A learned potential proposed the structures, r²SCAN+rVV10 converged them, and any other method is a single point on those. This sort of step missed our check against measurements. Against 4 measured apparent activation energies, of silanes with silica's OH and of water with Al–CH₃, with zero-point terms added, r²SCAN+rVV10 was off by 0.27 eV on average (31% of their mean size), and too low in 2. On the same structures the error was 0.26 eV (30%) in HSE06-D3(BJ), 0.28 eV (33%) in rev-vdW-DF2, 0.48 eV (56%) in RPBE. Of 5 differences over 0.3 eV between those cases, r²SCAN+rVV10 had the right sign in 3, and was off by 0.45 eV (55%) on average. One reference was measured in supercritical CO₂, and one is our slope through two measured rates. No barrier of a metal precursor, or on a nitride, was checked. As a rough test of energies, one molecule's ligand exchanges in r²SCAN+rVV10 released this share of a whole cycle's measured heat, which includes the film's condensation: 72% for Al₂O₃. These checks, and any counts of repeated searches, are from calculations in our DFT code, another code. On our DFT code's structures for 81 cases, VASP's barriers and energies differed from that code's by a mean 0.016 eV in r²SCAN+rVV10 (1.4% of their mean size), by 0.009 eV or less in HSE06-D3(BJ) and RPBE (under 1%), and by 0.031 eV in rev-vdW-DF2 (3%). In the 38 quickest of 64 cases that were repeated whole, r²SCAN+rVV10's values differed by a median 0.013 eV (1%). But three of those searches ended with another path or site, and had values up to fourfold, or 1.5 eV, apart. RPBE has no dispersion term, so can put a state that dispersion binds, as it does a large adsorbed molecule, far too high. The methods' agreement is therefore also counted without it."], "members": [{"member": "amorphous Ta₂O₅ with 4.7 OH per nm²", "note": "Its own record lists a doubt. Its largest rise ends at a product far above its lowest. It lies at whichever site of one amorphous patch its own search chose, so a difference from another member can be that of their sites.", "r²SCAN+rVV10": -1.65, "HSE06-D3(BJ)": -1.62, "rev-vdW-DF2": -1.42, "RPBE": 0.48}, {"member": "hydroxylated monoclinic HfO₂(-111), with 2.3 terminal OH, 2.3 bridging OH and 2.3 H₂O per nm²", "note": "Its own record lists a doubt. Its largest rise ends at a product far above its lowest.", "r²SCAN+rVV10": -1.86, "HSE06-D3(BJ)": -1.88, "rev-vdW-DF2": -1.2, "RPBE": 2.57}, {"member": "hydroxylated monoclinic ZrO₂(-111), with 2.3 terminal OH, 2.3 bridging OH and 2.3 H₂O per nm²", "note": "Its own record lists a doubt. Its largest rise ends at a product far above its lowest.", "r²SCAN+rVV10": -1.31, "HSE06-D3(BJ)": -1.37, "rev-vdW-DF2": -1.02, "RPBE": 0.97}], "agreement": {"margin": 0.03, "all methods but RPBE": {"on_each_member's_sign": {"agree": 3, "disagree": 0}, "on_each_pair's_order": {"agree": 2, "disagree": 1}}, "all methods": {"on_each_member's_sign": {"agree": 0, "disagree": 3}, "on_each_pair's_order": {"agree": 1, "disagree": 2}}, "HSE06-D3(BJ) against r²SCAN+rVV10": {"on_each_member's_sign": {"agree": 3, "disagree": 0}, "on_each_pair's_order": {"agree": 3, "disagree": 0}, "mean_difference": -0.0167, "mean_absolute_difference_as_percent_of_the_mean_size": 2.3, "mean_absolute_difference_in_changes_between_members_as_percent_of_their_mean_size": 16.4}, "rev-vdW-DF2 against r²SCAN+rVV10": {"on_each_member's_sign": {"agree": 3, "disagree": 0}, "on_each_pair's_order": {"agree": 2, "disagree": 1}, "mean_difference": 0.393, "mean_absolute_difference_as_percent_of_the_mean_size": 24.5, "mean_absolute_difference_in_changes_between_members_as_percent_of_their_mean_size": 78.2}, "RPBE against r²SCAN+rVV10": {"on_each_member's_sign": {"agree": 0, "disagree": 3}, "on_each_pair's_order": {"agree": 1, "disagree": 2}, "mean_difference": 2.95, "mean_absolute_difference_as_percent_of_the_mean_size": 183.4, "mean_absolute_difference_in_changes_between_members_as_percent_of_their_mean_size": 418.2}}}, {"quantity": "the adsorption energy, in eV"}, {"quantity": "the reaction energy, in eV", "methods_and_checks": ["Plane-wave PAW DFT on slabs in VASP 6.6.1, with no zero-point terms. A learned potential proposed the structures, r²SCAN+rVV10 converged them, and any other method is a single point on those. This sort of step missed our check against measurements. Against 4 measured apparent activation energies, of silanes with silica's OH and of water with Al–CH₃, with zero-point terms added, r²SCAN+rVV10 was off by 0.27 eV on average (31% of their mean size), and too low in 2. On the same structures the error was 0.26 eV (30%) in HSE06-D3(BJ), 0.28 eV (33%) in rev-vdW-DF2, 0.48 eV (56%) in RPBE. Of 5 differences over 0.3 eV between those cases, r²SCAN+rVV10 had the right sign in 3, and was off by 0.45 eV (55%) on average. One reference was measured in supercritical CO₂, and one is our slope through two measured rates. No barrier of a metal precursor, or on a nitride, was checked. As a rough test of energies, one molecule's ligand exchanges in r²SCAN+rVV10 released this share of a whole cycle's measured heat, which includes the film's condensation: 72% for Al₂O₃. These checks, and any counts of repeated searches, are from calculations in our DFT code, another code. On our DFT code's structures for 81 cases, VASP's barriers and energies differed from that code's by a mean 0.016 eV in r²SCAN+rVV10 (1.4% of their mean size), by 0.009 eV or less in HSE06-D3(BJ) and RPBE (under 1%), and by 0.031 eV in rev-vdW-DF2 (3%). In the 38 quickest of 64 cases that were repeated whole, r²SCAN+rVV10's values differed by a median 0.013 eV (1%). But three of those searches ended with another path or site, and had values up to fourfold, or 1.5 eV, apart. RPBE has no dispersion term, so can put a state that dispersion binds, as it does a large adsorbed molecule, far too high. The methods' agreement is therefore also counted without it."], "members": [{"member": "amorphous Ta₂O₅ with 4.7 OH per nm²", "note": "Its own record lists a doubt. In RPBE another of its products lies lower. Its largest rise ends at a product far above its lowest. It lies at whichever site of one amorphous patch its own search chose, so a difference from another member can be that of their sites.", "r²SCAN+rVV10": -2.79, "HSE06-D3(BJ)": -2.8, "rev-vdW-DF2": -2.44, "RPBE": -0.45}, {"member": "hydroxylated monoclinic HfO₂(-111), with 2.3 terminal OH, 2.3 bridging OH and 2.3 H₂O per nm²", "note": "Its own record lists a doubt. Its largest rise ends at a product far above its lowest.", "r²SCAN+rVV10": -3.02, "HSE06-D3(BJ)": -3.11, "rev-vdW-DF2": -2.53, "RPBE": -0.31}, {"member": "hydroxylated monoclinic ZrO₂(-111), with 2.3 terminal OH, 2.3 bridging OH and 2.3 H₂O per nm²", "note": "Its own record lists a doubt. Its largest rise ends at a product far above its lowest.", "r²SCAN+rVV10": -3.01, "HSE06-D3(BJ)": -3.14, "rev-vdW-DF2": -2.56, "RPBE": -0.38}], "agreement": {"margin": 0.03, "all methods but RPBE": {"on_each_member's_sign": {"agree": 3, "disagree": 0}, "on_each_pair's_order": {"agree": 2, "disagree": 0, "too_close_to_tell": 1}}, "all methods": {"on_each_member's_sign": {"agree": 3, "disagree": 0}, "on_each_pair's_order": {"agree": 0, "disagree": 2, "too_close_to_tell": 1}}, "HSE06-D3(BJ) against r²SCAN+rVV10": {"on_each_member's_sign": {"agree": 3, "disagree": 0}, "on_each_pair's_order": {"agree": 2, "disagree": 0, "too_close_to_tell": 1}, "mean_difference": -0.0767, "mean_absolute_difference_as_percent_of_the_mean_size": 2.6, "mean_absolute_difference_in_changes_between_members_as_percent_of_their_mean_size": 52.2}, "rev-vdW-DF2 against r²SCAN+rVV10": {"on_each_member's_sign": {"agree": 3, "disagree": 0}, "on_each_pair's_order": {"agree": 2, "disagree": 0, "too_close_to_tell": 1}, "mean_difference": 0.43, "mean_absolute_difference_as_percent_of_the_mean_size": 14.6, "mean_absolute_difference_in_changes_between_members_as_percent_of_their_mean_size": 60.9}, "RPBE against r²SCAN+rVV10": {"on_each_member's_sign": {"agree": 3, "disagree": 0}, "on_each_pair's_order": {"agree": 0, "disagree": 2, "too_close_to_tell": 1}, "mean_difference": 2.56, "mean_absolute_difference_as_percent_of_the_mean_size": 87.1, "mean_absolute_difference_in_changes_between_members_as_percent_of_their_mean_size": 160.9}}}]}